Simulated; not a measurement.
{"formula": "Zr6AgIn5", "space_group": "Cmmm", "property": "relaxed structure and formation energy", "method": {"name": "r²SCAN", "program": "dft", "known_error": "On alloys and other crystals with few anions or none in our tests, it missed measured formation enthalpies by 0.05 eV per atom and volumes by 1.5% on average. Its competing phases and elements may have used any of our builds. Put on one zero, their energies agreed within 0.13 meV per atom in nine of ten, but about one magnetic run in fifty ended in another state."}, "notes": ["A learned potential took the relaxation's first steps, and DFT finished it. No distortion of lower symmetry was looked for, except any that an order of spins or orbitals brings, so the crystal may be unstable against one.", "The hull is built from a list of measured and predicted phases of these elements, in the same method. Most of those were relaxed by a learned potential and then loosely by DFT, which in a few left the potential's cell as it was.", "In our tests the cohesive energies of 22 transition metals missed by 0.4 eV per atom on average, and a compound carries its elements' errors in proportion.", "The states at the Fermi level are averaged over about 0.1 eV.", "A label such as Zr1 counts that element's sites, in the structure's order.", "The formation energy is relative to ω-Zr (lower in r²SCAN than its usual form), fcc Ag and tetragonal In.", "Our list of phases has no other structure of this formula, so none was compared."], "caution": "Some of these results are doubtful; see the notes after them.", "values": {"formation_energy_eV_per_atom": -0.37, "energy_above_hull_meV_per_atom": 13, "cohesive_energy_eV_per_atom": 4.45, "band_gap_eV": 0.0, "states_at_fermi_level_per_eV_per_atom": 0.71, "unenhanced_sommerfeld_coefficient_mJ_per_K2_per_mol_of_atoms": 1.66, "density_g_per_cm3": 7.89, "volume_Å3_per_atom": 21.57, "magnetic_order": "none", "list_of_orders": [{"order": "parallel spins", "energy_meV_per_magnetic_atom": -1.1}, {"order": "no moments", "energy_meV_per_magnetic_atom": 0}], "dimensions_of_bonding": 3, "is_polar": false, "nearest_neighbours_Å": {"Zr–In": 3.07, "Ag–In": 3.09}, "neighbours": {"Zr1": "6 In (2 at 3.07, 2 at 3.12 and 2 at 3.13 Å), 2 Ag at 3.11 Å and 4 Zr at 3.14 Å [cuboctahedron]", "Zr2": "7 In at 3.10 to 3.15 Å, 1 Ag at 3.10 Å and 4 Zr at 3.14 Å [cuboctahedron]", "Ag": "4 In at 3.09 Å and 8 Zr (4 at 3.10 and 4 at 3.11 Å) [cuboctahedron]", "In1": "8 Zr (4 at 3.12 and 4 at 3.14 Å) and 4 In at 3.14 Å [cuboctahedron]", "In2": "8 Zr (2 at 3.07, 4 at 3.10 and 2 at 3.15 Å), 2 Ag at 3.09 Å and 2 In at 3.23 Å [cuboctahedron]", "In3": "8 Zr at 3.13 Å and 4 In (2 at 3.13 and 2 at 3.14 Å) [cuboctahedron]"}, "lowest_mixture_of_other_formulas": [{"formula": "ZrIn", "space_group": "P4/mmm", "share_of_atoms": 0.833, "formation_energy_eV_per_atom": -0.434, "structure_is_from": "the Materials Project"}, {"formula": "ZrAg", "space_group": "P4/nmm", "share_of_atoms": 0.167, "formation_energy_eV_per_atom": -0.123, "structure_is_from": "the Materials Project"}], "energy_above_that_mixture_meV_per_atom": 13}, "structure": {"cell": {"a": 4.428, "b": 13.326, "c": 8.772}, "sites": [["Zr", "4k", 0, 0, 0.2497], ["Zr", "8n", 0, 0.3334, 0.2472], ["Ag", "2b", 0.5, 0, 0], ["In", "2c", 0.5, 0, 0.5], ["In", "4i", 0, 0.1616, 0], ["In", "4j", 0, 0.1671, 0.5]], "relaxed_in": "r²SCAN", "before_relaxation": {"source": "a calculated one from the Alexandria database", "space_group": "Cmmm", "cell": {"a": 4.459, "b": 13.331, "c": 8.803}, "sites": [["Zr", "4k", 0, 0, 0.2507], ["Zr", "8n", 0, 0.3332, 0.248], ["Ag", "2b", 0.5, 0, 0], ["In", "2c", 0.5, 0, 0.5], ["In", "4i", 0, 0.1618, 0], ["In", "4j", 0, 0.1669, 0.5]]}}, "notes_on_the_results": {"notes": ["The relaxed crystal is itself among the listed phases, one from Alexandria.", "This is the lowest state found from nine collinear starts. The list's distances and energies, per Zr, are from rougher runs with fewer k-points, on the structure relaxed from parallel spins. With the two compared states relaxed and with the full k-points, the lowest of them loses its moments."]}, "run_times": {"relaxation_and_ground_state": ["The learned potential PET-MAD, first guess at the structure, which DFT may not use (12 atoms): 16 s on 4 vCPUs (AMD EPYC).", "r²SCAN single point, 8 runs (12 atoms): from 12 s (120 k-points, light settings) to 40 s (120 k-points, spin-polarised, light settings) on 4 vCPUs (AMD EPYC), summing to 3.7 min.", "r²SCAN single point, 8 runs: from 11 s (12 atoms, 400 k-points) to 38 s (12 atoms, 400 k-points, spin-polarised) on 16 vCPUs (AMD EPYC), summing to 3.0 min.", "r²SCAN relaxation, 3 runs (12 atoms): from 19 s (400 k-points, 4 steps) to 25 s (144 k-points, spin-polarised, 5 steps) on 16 vCPUs (AMD EPYC), summing to 67 s.", "r²SCAN single point with band energies (12 atoms, 162 k-points, bands at 166 k-points): 18 s on 16 vCPUs (AMD EPYC).", "Together these used 86 vCPU-minutes."]}}